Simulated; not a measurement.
{"formula": "KF·4H2O", "space_group": "P2_1/c", "property": "infrared spectrum", "method": {"name": "r²SCAN+rVV10, from the harmonic vibrations at Γ and the Born charges, with the response to a field in r²SCAN", "program": "dft", "known_error": "In our tests of r²SCAN on 200 measured infrared and Raman lines of 41 crystals, half of the frequencies were within 1.6% and nine in ten within 7%, soft ones worst, but no intensity was compared with a measurement."}, "notes": ["By symmetry, the optical modes are 42Ag + 42Bg, seen in Raman spectra alone; and 41Au + 40Bu, seen in infrared spectra alone.", "Only a few kinds of bond are examined in naming a mode's motion, so it may also stretch others.", "The lines are at their harmonic, transverse frequencies. Stability away from Γ wasn't calculated. Intensities are areas, averaged over directions and for a mole of the formula as it's written. A relative one has the largest as 100, and is null where symmetry forbids the line. Brackets give the direction of the field that is absorbed. Only the main shares of the kinetic energy are given.", "Harmonic stretches of bonds to H lie several per cent above the real ones.", "The remaining notes are on the crystal's structure and ground state.", "The gap in r²SCAN+rVV10 is typically 20 to 30% too narrow, by our tests."], "caution": "Some of these results are doubtful; see the notes after them.", "structure": {"cell": {"a": 6.69, "b": 13.091, "c": 6.545, "beta": 90.5}, "sites": [["K", "4e", 0.1644, 0.1307, 0.5002], ["O", "4e", 0.0458, 0.1745, 0.108], ["O", "4e", 0.2143, 0.5691, 0.8885], ["O", "4e", 0.3016, 0.062, 0.8725], ["O", "4e", 0.4631, 0.6856, 0.1373], ["H", "4e", 0.0907, 0.6614, 0.4375], ["H", "4e", 0.1299, 0.1304, 0.0231], ["H", "4e", 0.2524, 0.5887, 0.7508], ["H", "4e", 0.3079, 0.6063, 0.9774], ["H", "4e", 0.304, 0.5097, 0.4141], ["H", "4e", 0.4334, 0.088, 0.9122], ["H", "4e", 0.4088, 0.7469, 0.6048], ["H", "4e", 0.4182, 0.6693, 0.2753], ["F", "4e", 0.337, 0.6314, 0.5098]], "relaxed_in": "r²SCAN+rVV10", "starting_structure": "a measured one from the Crystallography Open Database"}, "values": {"infrared_active_lines": 81, "strongest_line_cm-1": 3465, "its_intensity_km_per_mol": 1448, "total_intensity_km_per_mol": 9897, "highest_polar_longitudinal_frequency_cm-1": 3683, "lines": [{"frequency_cm-1": 36, "symmetry": "Au (∥ b)", "relative_intensity": 0, "raman_active": false, "kinetic_energy": "O 51%, K 32%", "motion": "shifts H₂O groups"}, {"frequency_cm-1": 36, "symmetry": "Ag", "relative_intensity": null, "raman_active": true, "kinetic_energy": "O 59%, K 28%", "motion": "shifts H₂O groups"}, {"frequency_cm-1": 42, "symmetry": "Ag", "relative_intensity": null, "raman_active": true, "kinetic_energy": "O 59%, F 18%, K 16%", "motion": "shifts H₂O groups"}, {"frequency_cm-1": 48, "symmetry": "Au (∥ b)", "relative_intensity": 0, "raman_active": false, "kinetic_energy": "O 56%, K 27%", "motion": "shifts H₂O groups"}, {"frequency_cm-1": 49, "symmetry": "Bu (⊥ b)", "relative_intensity": 0, "raman_active": false, "kinetic_energy": "O 51%, K 35%", "motion": "shifts H₂O groups"}, {"frequency_cm-1": 50, "symmetry": "Ag", "relative_intensity": null, "raman_active": true, "kinetic_energy": "O 45%, K 34%"}, {"frequency_cm-1": 50, "symmetry": "Bg", "relative_intensity": null, "raman_active": true, "kinetic_energy": "O 59%, K 27%", "motion": "shifts H₂O groups"}, {"frequency_cm-1": 58, "symmetry": "Bg", "relative_intensity": null, "raman_active": true, "kinetic_energy": "O 48%, K 42%"}, {"frequency_cm-1": 62, "symmetry": "Bg", "relative_intensity": null, "raman_active": true, "kinetic_energy": "O 57%, K 26%", "motion": "shifts H₂O groups"}, {"frequency_cm-1": 65, "symmetry": "Au (∥ b)", "relative_intensity": 0, "raman_active": false, "kinetic_energy": "O 51%, K 24%, F 19%", "motion": "shifts H₂O groups"}, {"frequency_cm-1": 71, "symmetry": "Bu (⊥ b)", "relative_intensity": 0, "raman_active": false, "kinetic_energy": "O 62%, F 19%", "motion": "shifts H₂O groups"}, {"frequency_cm-1": 75, "symmetry": "Bg", "relative_intensity": null, "raman_active": true, "kinetic_energy": "O 62%, F 21%", "motion": "shifts H₂O groups"}, {"frequency_cm-1": 82, "symmetry": "Bu (⊥ b)", "relative_intensity": 0, "raman_active": false, "kinetic_energy": "O 61%, K 18%", "motion": "shifts H₂O groups"}, {"frequency_cm-1": 83, "symmetry": "Ag", "relative_intensity": null, "raman_active": true, "kinetic_energy": "O 49%, K 42%"}, {"frequency_cm-1": 86, "symmetry": "Bg", "relative_intensity": null, "raman_active": true, "kinetic_energy": "O 51%, K 26%, F 17%", "motion": "shifts H₂O groups"}, {"frequency_cm-1": 88, "symmetry": "Au (∥ b)", "relative_intensity": 0, "raman_active": false, "kinetic_energy": "O 45%, K 29%, F 22%"}, {"frequency_cm-1": 91, "symmetry": "Au (∥ b)", "relative_intensity": 0, "raman_active": false, "kinetic_energy": "O 63%, K 17%, F 15%", "motion": "shifts H₂O groups"}, {"frequency_cm-1": 94, "symmetry": "Ag", "relative_intensity": null, "raman_active": true, "kinetic_energy": "O 61%, K 18%, F 16%", "motion": "shifts H₂O groups"}, {"frequency_cm-1": 98, "symmetry": "Bu (⊥ b)", "relative_intensity": 0, "raman_active": false, "kinetic_energy": "O 48%, K 24%, F 24%"}, {"frequency_cm-1": 104, "symmetry": "Ag", "relative_intensity": null, "raman_active": true, "kinetic_energy": "O 55%, F 24%, K 16%", "motion": "shifts H₂O groups"}, {"frequency_cm-1": 104, "symmetry": "Bg", "relative_intensity": null, "raman_active": true, "kinetic_energy": "O 47%, F 25%, K 24%"}, {"frequency_cm-1": 128, "symmetry": "Ag", "relative_intensity": null, "raman_active": true, "kinetic_energy": "O 65%, F 16%", "motion": "shifts H₂O groups"}, {"frequency_cm-1": 129, "symmetry": "Bu (⊥ b)", "relative_intensity": 0, "raman_active": false, "kinetic_energy": "O 59%, K 22%", "motion": "shifts H₂O groups"}, {"frequency_cm-1": 131, "symmetry": "Bg", "relative_intensity": null, "raman_active": true, "kinetic_energy": "O 63%, F 18%", "motion": "shifts H₂O groups"}, {"frequency_cm-1": 131, "symmetry": "Au (∥ b)", "relative_intensity": 0, "raman_active": false, "kinetic_energy": "O 62%, K 17%, F 16%", "motion": "shifts H₂O groups"}, {"frequency_cm-1": 154, "symmetry": "Au (∥ b)", "relative_intensity": 1, "raman_active": false, "kinetic_energy": "O 46%, K 34%, F 16%"}, {"frequency_cm-1": 155, "symmetry": "Bg", "relative_intensity": null, "raman_active": true, "kinetic_energy": "O 60%, K 28%", "motion": "shifts H₂O groups"}, {"frequency_cm-1": 156, "symmetry": "Ag", "relative_intensity": null, "raman_active": true, "kinetic_energy": "O 68%, K 24%", "motion": "shifts H₂O groups"}, {"frequency_cm-1": 161, "symmetry": "Bg", "relative_intensity": null, "raman_active": true, "kinetic_energy": "O 43%, K 38%"}, {"frequency_cm-1": 162, "symmetry": "Bu (⊥ b)", "relative_intensity": 3, "raman_active": false, "kinetic_energy": "K 43%, O 35%, F 19%"}, {"frequency_cm-1": 165, "symmetry": "Ag", "relative_intensity": null, "raman_active": true, "kinetic_energy": "K 40%, O 37%, F 20%"}, {"frequency_cm-1": 169, "symmetry": "Bu (⊥ b)", "relative_intensity": 2, "raman_active": false, "kinetic_energy": "O 72%, K 22%", "motion": "shifts H₂O groups"}, {"frequency_cm-1": 172, "symmetry": "Au (∥ b)", "relative_intensity": 0, "raman_active": false, "kinetic_energy": "O 57%, K 34%", "motion": "shifts H₂O groups"}, {"frequency_cm-1": 175, "symmetry": "Ag", "relative_intensity": null, "raman_active": true, "kinetic_energy": "O 60%, K 32%", "motion": "shifts H₂O groups"}, {"frequency_cm-1": 177, "symmetry": "Bu (⊥ b)", "relative_intensity": 0, "raman_active": false, "kinetic_energy": "O 66%, K 30%", "motion": "shifts H₂O groups"}, {"frequency_cm-1": 182, "symmetry": "Au (∥ b)", "relative_intensity": 1, "raman_active": false, "kinetic_energy": "O 69%, K 25%", "motion": "shifts H₂O groups"}, {"frequency_cm-1": 186, "symmetry": "Bg", "relative_intensity": null, "raman_active": true, "kinetic_energy": "O 71%, K 21%", "motion": "shifts H₂O groups"}, {"frequency_cm-1": 187, "symmetry": "Ag", "relative_intensity": null, "raman_active": true, "kinetic_energy": "O 71%, K 17%", "motion": "shifts H₂O groups"}, {"frequency_cm-1": 192, "symmetry": "Bg", "relative_intensity": null, "raman_active": true, "kinetic_energy": "O 69%, K 23%", "motion": "shifts H₂O groups"}, {"frequency_cm-1": 199, "symmetry": "Bu (⊥ b)", "relative_intensity": 1, "raman_active": false, "kinetic_energy": "O 80%", "motion": "shifts H₂O groups"}, {"frequency_cm-1": 200, "symmetry": "Au (∥ b)", "relative_intensity": 0, "raman_active": false, "kinetic_energy": "O 83%", "motion": "shifts H₂O groups"}, {"frequency_cm-1": 204, "symmetry": "Ag", "relative_intensity": null, "raman_active": true, "kinetic_energy": "O 84%", "motion": "shifts H₂O groups"}, {"frequency_cm-1": 205, "symmetry": "Bu (⊥ b)", "relative_intensity": 0, "raman_active": false, "kinetic_energy": "O 89%", "motion": "shifts H₂O groups"}, {"frequency_cm-1": 211, "symmetry": "Bg", "relative_intensity": null, "raman_active": true, "kinetic_energy": "O 87%", "motion": "shifts H₂O groups"}, {"frequency_cm-1": 212, "symmetry": "Au (∥ b)", "relative_intensity": 2, "raman_active": false, "kinetic_energy": "O 80%", "motion": "shifts H₂O groups"}, {"frequency_cm-1": 220, "symmetry": "Au (∥ b)", "relative_intensity": 0, "raman_active": false, "kinetic_energy": "O 73%, F 18%", "motion": "shifts H₂O groups"}, {"frequency_cm-1": 221, "symmetry": "Ag", "relative_intensity": null, "raman_active": true, "kinetic_energy": "O 86%", "motion": "shifts H₂O groups"}, {"frequency_cm-1": 221, "symmetry": "Bg", "relative_intensity": null, "raman_active": true, "kinetic_energy": "O 70%, F 22%", "motion": "shifts H₂O groups"}, {"frequency_cm-1": 224, "symmetry": "Bu (⊥ b)", "relative_intensity": 3, "raman_active": false, "kinetic_energy": "O 72%, F 19%", "motion": "shifts H₂O groups"}, {"frequency_cm-1": 228, "symmetry": "Bu (⊥ b)", "relative_intensity": 0, "raman_active": false, "kinetic_energy": "O 82%", "motion": "shifts H₂O groups"}, {"frequency_cm-1": 229, "symmetry": "Ag", "relative_intensity": null, "raman_active": true, "kinetic_energy": "O 73%, F 16%", "motion": "shifts H₂O groups"}, {"frequency_cm-1": 233, "symmetry": "Bg", "relative_intensity": null, "raman_active": true, "kinetic_energy": "O 77%", "motion": "shifts H₂O groups"}, {"frequency_cm-1": 235, "symmetry": "Au (∥ b)", "relative_intensity": 0, "raman_active": false, "kinetic_energy": "O 76%", "motion": "shifts H₂O groups"}, {"frequency_cm-1": 239, "symmetry": "Ag", "relative_intensity": null, "raman_active": true, "kinetic_energy": "O 66%, F 25%", "motion": "shifts H₂O groups"}, {"frequency_cm-1": 243, "symmetry": "Bu (⊥ b)", "relative_intensity": 3, "raman_active": false, "kinetic_energy": "O 67%, F 25%", "motion": "shifts H₂O groups"}, {"frequency_cm-1": 248, "symmetry": "Bg", "relative_intensity": null, "raman_active": true, "kinetic_energy": "O 67%, F 21%", "motion": "shifts H₂O groups"}, {"frequency_cm-1": 253, "symmetry": "Au (∥ b)", "relative_intensity": 0, "raman_active": false, "kinetic_energy": "O 79%", "motion": "shifts H₂O groups"}, {"frequency_cm-1": 262, "symmetry": "Au (∥ b)", "relative_intensity": 2, "raman_active": false, "kinetic_energy": "F 50%, O 43%"}, {"frequency_cm-1": 264, "symmetry": "Bu (⊥ b)", "relative_intensity": 1, "raman_active": false, "kinetic_energy": "F 49%, O 42%"}, {"frequency_cm-1": 265, "symmetry": "Ag", "relative_intensity": null, "raman_active": true, "kinetic_energy": "F 51%, O 41%"}, {"frequency_cm-1": 277, "symmetry": "Bg", "relative_intensity": null, "raman_active": true, "kinetic_energy": "O 49%, F 43%"}, {"frequency_cm-1": 287, "symmetry": "Au (∥ b)", "relative_intensity": 0, "raman_active": false, "kinetic_energy": "O 60%, F 30%", "motion": "shifts H₂O groups"}, {"frequency_cm-1": 288, "symmetry": "Ag", "relative_intensity": null, "raman_active": true, "kinetic_energy": "O 57%, F 30%", "motion": "shifts H₂O groups"}, {"frequency_cm-1": 289, "symmetry": "Bu (⊥ b)", "relative_intensity": 0, "raman_active": false, "kinetic_energy": "O 57%, F 32%", "motion": "shifts H₂O groups"}, {"frequency_cm-1": 291, "symmetry": "Bg", "relative_intensity": null, "raman_active": true, "kinetic_energy": "O 59%, F 29%", "motion": "shifts H₂O groups"}, {"frequency_cm-1": 310, "symmetry": "Bg", "relative_intensity": null, "raman_active": true, "kinetic_energy": "O 59%, F 30%", "motion": "shifts H₂O groups"}, {"frequency_cm-1": 310, "symmetry": "Au (∥ b)", "relative_intensity": 0, "raman_active": false, "kinetic_energy": "O 57%, F 33%", "motion": "shifts H₂O groups"}, {"frequency_cm-1": 310, "symmetry": "Bu (⊥ b)", "relative_intensity": 0, "raman_active": false, "kinetic_energy": "O 55%, F 34%", "motion": "shifts H₂O groups"}, {"frequency_cm-1": 311, "symmetry": "Ag", "relative_intensity": null, "raman_active": true, "kinetic_energy": "O 61%, F 28%", "motion": "shifts H₂O groups"}, {"frequency_cm-1": 531, "symmetry": "Ag", "relative_intensity": null, "raman_active": true, "kinetic_energy": "H 99%", "motion": "turns H₂O groups"}, {"frequency_cm-1": 535, "symmetry": "Bg", "relative_intensity": null, "raman_active": true, "kinetic_energy": "H 98%", "motion": "turns H₂O groups"}, {"frequency_cm-1": 549, "symmetry": "Au (∥ b)", "relative_intensity": 1, "raman_active": false, "kinetic_energy": "H 97%", "motion": "turns H₂O groups"}, {"frequency_cm-1": 552, "symmetry": "Bu (⊥ b)", "relative_intensity": 4, "raman_active": false, "kinetic_energy": "H 98%", "motion": "turns H₂O groups"}, {"frequency_cm-1": 554, "symmetry": "Bg", "relative_intensity": null, "raman_active": true, "kinetic_energy": "H 97%", "motion": "turns H₂O groups"}, {"frequency_cm-1": 560, "symmetry": "Ag", "relative_intensity": null, "raman_active": true, "kinetic_energy": "H 98%", "motion": "turns H₂O groups"}, {"frequency_cm-1": 560, "symmetry": "Au (∥ b)", "relative_intensity": 0, "raman_active": false, "kinetic_energy": "H 98%", "motion": "turns H₂O groups"}, {"frequency_cm-1": 563, "symmetry": "Bu (⊥ b)", "relative_intensity": 4, "raman_active": false, "kinetic_energy": "H 98%", "motion": "turns H₂O groups"}, {"frequency_cm-1": 570, "symmetry": "Au (∥ b)", "relative_intensity": 5, "raman_active": false, "kinetic_energy": "H 97%", "motion": "turns H₂O groups"}, {"frequency_cm-1": 572, "symmetry": "Bg", "relative_intensity": null, "raman_active": true, "kinetic_energy": "H 97%", "motion": "turns H₂O groups"}, {"frequency_cm-1": 576, "symmetry": "Ag", "relative_intensity": null, "raman_active": true, "kinetic_energy": "H 96%", "motion": "turns H₂O groups"}, {"frequency_cm-1": 585, "symmetry": "Bu (⊥ b)", "relative_intensity": 0, "raman_active": false, "kinetic_energy": "H 96%", "motion": "turns H₂O groups"}, {"frequency_cm-1": 588, "symmetry": "Bg", "relative_intensity": null, "raman_active": true, "kinetic_energy": "H 96%", "motion": "turns H₂O groups"}, {"frequency_cm-1": 593, "symmetry": "Ag", "relative_intensity": null, "raman_active": true, "kinetic_energy": "H 97%", "motion": "turns H₂O groups"}, {"frequency_cm-1": 605, "symmetry": "Au (∥ b)", "relative_intensity": 5, "raman_active": false, "kinetic_energy": "H 97%", "motion": "turns H₂O groups"}, {"frequency_cm-1": 609, "symmetry": "Bu (⊥ b)", "relative_intensity": 8, "raman_active": false, "kinetic_energy": "H 98%", "motion": "turns H₂O groups"}, {"frequency_cm-1": 614, "symmetry": "Au (∥ b)", "relative_intensity": 6, "raman_active": false, "kinetic_energy": "H 96%", "motion": "turns H₂O groups"}, {"frequency_cm-1": 614, "symmetry": "Bu (⊥ b)", "relative_intensity": 11, "raman_active": false, "kinetic_energy": "H 96%", "motion": "turns H₂O groups"}, {"frequency_cm-1": 624, "symmetry": "Bg", "relative_intensity": null, "raman_active": true, "kinetic_energy": "H 98%", "motion": "turns H₂O groups"}, {"frequency_cm-1": 629, "symmetry": "Ag", "relative_intensity": null, "raman_active": true, "kinetic_energy": "H 97%", "motion": "turns H₂O groups"}, {"frequency_cm-1": 638, "symmetry": "Bu (⊥ b)", "relative_intensity": 13, "raman_active": false, "kinetic_energy": "H 97%", "motion": "turns H₂O groups"}, {"frequency_cm-1": 639, "symmetry": "Ag", "relative_intensity": null, "raman_active": true, "kinetic_energy": "H 95%", "motion": "turns H₂O groups"}, {"frequency_cm-1": 640, "symmetry": "Bg", "relative_intensity": null, "raman_active": true, "kinetic_energy": "H 95%", "motion": "turns H₂O groups"}, {"frequency_cm-1": 645, "symmetry": "Au (∥ b)", "relative_intensity": 1, "raman_active": false, "kinetic_energy": "H 96%", "motion": "turns H₂O groups"}, {"frequency_cm-1": 657, "symmetry": "Au (∥ b)", "relative_intensity": 4, "raman_active": false, "kinetic_energy": "H 97%", "motion": "turns H₂O groups"}, {"frequency_cm-1": 662, "symmetry": "Bg", "relative_intensity": null, "raman_active": true, "kinetic_energy": "H 98%", "motion": "turns H₂O groups"}, {"frequency_cm-1": 666, "symmetry": "Ag", "relative_intensity": null, "raman_active": true, "kinetic_energy": "H 97%", "motion": "turns H₂O groups"}, {"frequency_cm-1": 674, "symmetry": "Bu (⊥ b)", "relative_intensity": 2, "raman_active": false, "kinetic_energy": "H 95%", "motion": "turns H₂O groups"}, {"frequency_cm-1": 695, "symmetry": "Ag", "relative_intensity": null, "raman_active": true, "kinetic_energy": "H 98%", "motion": "turns H₂O groups"}, {"frequency_cm-1": 696, "symmetry": "Au (∥ b)", "relative_intensity": 11, "raman_active": false, "kinetic_energy": "H 97%", "motion": "turns H₂O groups"}, {"frequency_cm-1": 707, "symmetry": "Bu (⊥ b)", "relative_intensity": 5, "raman_active": false, "kinetic_energy": "H 97%", "motion": "turns H₂O groups"}, {"frequency_cm-1": 727, "symmetry": "Bg", "relative_intensity": null, "raman_active": true, "kinetic_energy": "H 95%", "motion": "turns H₂O groups"}, {"frequency_cm-1": 732, "symmetry": "Bg", "relative_intensity": null, "raman_active": true, "kinetic_energy": "H 95%", "motion": "turns H₂O groups"}, {"frequency_cm-1": 737, "symmetry": "Ag", "relative_intensity": null, "raman_active": true, "kinetic_energy": "H 96%", "motion": "turns H₂O groups"}, {"frequency_cm-1": 769, "symmetry": "Au (∥ b)", "relative_intensity": 1, "raman_active": false, "kinetic_energy": "H 97%", "motion": "turns H₂O groups"}, {"frequency_cm-1": 785, "symmetry": "Bu (⊥ b)", "relative_intensity": 5, "raman_active": false, "kinetic_energy": "H 96%", "motion": "turns H₂O groups"}, {"frequency_cm-1": 824, "symmetry": "Ag", "relative_intensity": null, "raman_active": true, "kinetic_energy": "H 96%", "motion": "turns H₂O groups"}, {"frequency_cm-1": 826, "symmetry": "Bu (⊥ b)", "relative_intensity": 3, "raman_active": false, "kinetic_energy": "H 95%", "motion": "turns H₂O groups"}, {"frequency_cm-1": 832, "symmetry": "Bg", "relative_intensity": null, "raman_active": true, "kinetic_energy": "H 96%", "motion": "turns H₂O groups"}, {"frequency_cm-1": 841, "symmetry": "Au (∥ b)", "relative_intensity": 0, "raman_active": false, "kinetic_energy": "H 95%", "motion": "turns H₂O groups"}, {"frequency_cm-1": 844, "symmetry": "Au (∥ b)", "relative_intensity": 1, "raman_active": false, "kinetic_energy": "H 96%", "motion": "turns H₂O groups"}, {"frequency_cm-1": 854, "symmetry": "Ag", "relative_intensity": null, "raman_active": true, "kinetic_energy": "H 96%", "motion": "turns H₂O groups"}, {"frequency_cm-1": 863, "symmetry": "Bg", "relative_intensity": null, "raman_active": true, "kinetic_energy": "H 97%", "motion": "turns H₂O groups"}, {"frequency_cm-1": 865, "symmetry": "Bu (⊥ b)", "relative_intensity": 7, "raman_active": false, "kinetic_energy": "H 96%", "motion": "turns H₂O groups"}, {"frequency_cm-1": 868, "symmetry": "Bg", "relative_intensity": null, "raman_active": true, "kinetic_energy": "H 97%", "motion": "turns H₂O groups"}, {"frequency_cm-1": 875, "symmetry": "Bu (⊥ b)", "relative_intensity": 4, "raman_active": false, "kinetic_energy": "H 97%", "motion": "turns H₂O groups"}, {"frequency_cm-1": 879, "symmetry": "Au (∥ b)", "relative_intensity": 1, "raman_active": false, "kinetic_energy": "H 97%", "motion": "turns H₂O groups"}, {"frequency_cm-1": 888, "symmetry": "Ag", "relative_intensity": null, "raman_active": true, "kinetic_energy": "H 97%", "motion": "turns H₂O groups"}, {"frequency_cm-1": 1629, "symmetry": "Bu (⊥ b)", "relative_intensity": 6, "raman_active": false, "kinetic_energy": "H 94%", "motion": "bends H₂O groups"}, {"frequency_cm-1": 1633, "symmetry": "Ag", "relative_intensity": null, "raman_active": true, "kinetic_energy": "H 94%", "motion": "bends H₂O groups"}, {"frequency_cm-1": 1640, "symmetry": "Au (∥ b)", "relative_intensity": 0, "raman_active": false, "kinetic_energy": "H 93%", "motion": "bends H₂O groups"}, {"frequency_cm-1": 1645, "symmetry": "Bu (⊥ b)", "relative_intensity": 8, "raman_active": false, "kinetic_energy": "H 94%", "motion": "bends H₂O groups"}, {"frequency_cm-1": 1659, "symmetry": "Au (∥ b)", "relative_intensity": 0, "raman_active": false, "kinetic_energy": "H 94%", "motion": "bends H₂O groups"}, {"frequency_cm-1": 1660, "symmetry": "Bg", "relative_intensity": null, "raman_active": true, "kinetic_energy": "H 94%", "motion": "bends H₂O groups"}, {"frequency_cm-1": 1675, "symmetry": "Bu (⊥ b)", "relative_intensity": 2, "raman_active": false, "kinetic_energy": "H 94%", "motion": "bends H₂O groups"}, {"frequency_cm-1": 1676, "symmetry": "Ag", "relative_intensity": null, "raman_active": true, "kinetic_energy": "H 94%", "motion": "bends H₂O groups"}, {"frequency_cm-1": 1691, "symmetry": "Bg", "relative_intensity": null, "raman_active": true, "kinetic_energy": "H 94%", "motion": "bends H₂O groups"}, {"frequency_cm-1": 1691, "symmetry": "Au (∥ b)", "relative_intensity": 3, "raman_active": false, "kinetic_energy": "H 94%", "motion": "bends H₂O groups"}, {"frequency_cm-1": 1701, "symmetry": "Bg", "relative_intensity": null, "raman_active": true, "kinetic_energy": "H 94%", "motion": "bends H₂O groups"}, {"frequency_cm-1": 1703, "symmetry": "Au (∥ b)", "relative_intensity": 3, "raman_active": false, "kinetic_energy": "H 94%", "motion": "bends H₂O groups"}, {"frequency_cm-1": 1704, "symmetry": "Ag", "relative_intensity": null, "raman_active": true, "kinetic_energy": "H 94%", "motion": "bends H₂O groups"}, {"frequency_cm-1": 1709, "symmetry": "Bu (⊥ b)", "relative_intensity": 2, "raman_active": false, "kinetic_energy": "H 94%", "motion": "bends H₂O groups"}, {"frequency_cm-1": 1723, "symmetry": "Ag", "relative_intensity": null, "raman_active": true, "kinetic_energy": "H 94%", "motion": "bends H₂O groups"}, {"frequency_cm-1": 1724, "symmetry": "Bg", "relative_intensity": null, "raman_active": true, "kinetic_energy": "H 94%", "motion": "bends H₂O groups"}, {"frequency_cm-1": 3377, "symmetry": "Au (∥ b)", "relative_intensity": 25, "raman_active": false, "kinetic_energy": "H 95%", "motion": "stretches O–H"}, {"frequency_cm-1": 3380, "symmetry": "Ag", "relative_intensity": null, "raman_active": true, "kinetic_energy": "H 95%", "motion": "stretches O–H"}, {"frequency_cm-1": 3381, "symmetry": "Bg", "relative_intensity": null, "raman_active": true, "kinetic_energy": "H 94%", "motion": "stretches O–H"}, {"frequency_cm-1": 3386, "symmetry": "Bu (⊥ b)", "relative_intensity": 73, "raman_active": false, "kinetic_energy": "H 95%", "motion": "stretches O–H"}, {"frequency_cm-1": 3389, "symmetry": "Au (∥ b)", "relative_intensity": 35, "raman_active": false, "kinetic_energy": "H 95%", "motion": "stretches O–H"}, {"frequency_cm-1": 3397, "symmetry": "Bu (⊥ b)", "relative_intensity": 47, "raman_active": false, "kinetic_energy": "H 95%", "motion": "stretches O–H"}, {"frequency_cm-1": 3397, "symmetry": "Bg", "relative_intensity": null, "raman_active": true, "kinetic_energy": "H 95%", "motion": "stretches O–H"}, {"frequency_cm-1": 3409, "symmetry": "Ag", "relative_intensity": null, "raman_active": true, "kinetic_energy": "H 94%", "motion": "stretches O–H"}, {"frequency_cm-1": 3465, "symmetry": "Au (∥ b)", "relative_intensity": 100, "raman_active": false, "kinetic_energy": "H 93%", "motion": "stretches O–H antisymmetrically"}, {"frequency_cm-1": 3465, "symmetry": "Ag", "relative_intensity": null, "raman_active": true, "kinetic_energy": "H 92%", "motion": "stretches O–H antisymmetrically"}, {"frequency_cm-1": 3466, "symmetry": "Bu (⊥ b)", "relative_intensity": 61, "raman_active": false, "kinetic_energy": "H 92%", "motion": "stretches O–H antisymmetrically"}, {"frequency_cm-1": 3468, "symmetry": "Ag", "relative_intensity": null, "raman_active": true, "kinetic_energy": "H 93%", "motion": "stretches O–H antisymmetrically"}, {"frequency_cm-1": 3469, "symmetry": "Bg", "relative_intensity": null, "raman_active": true, "kinetic_energy": "H 93%", "motion": "stretches O–H antisymmetrically"}, {"frequency_cm-1": 3480, "symmetry": "Bg", "relative_intensity": null, "raman_active": true, "kinetic_energy": "H 96%", "motion": "stretches O–H symmetrically"}, {"frequency_cm-1": 3483, "symmetry": "Bu (⊥ b)", "relative_intensity": 24, "raman_active": false, "kinetic_energy": "H 96%", "motion": "stretches O–H symmetrically"}, {"frequency_cm-1": 3484, "symmetry": "Au (∥ b)", "relative_intensity": 11, "raman_active": false, "kinetic_energy": "H 96%", "motion": "stretches O–H"}, {"frequency_cm-1": 3489, "symmetry": "Au (∥ b)", "relative_intensity": 5, "raman_active": false, "kinetic_energy": "H 96%", "motion": "stretches O–H symmetrically"}, {"frequency_cm-1": 3490, "symmetry": "Ag", "relative_intensity": null, "raman_active": true, "kinetic_energy": "H 96%", "motion": "stretches O–H"}, {"frequency_cm-1": 3500, "symmetry": "Bu (⊥ b)", "relative_intensity": 48, "raman_active": false, "kinetic_energy": "H 96%", "motion": "stretches O–H symmetrically"}, {"frequency_cm-1": 3504, "symmetry": "Bg", "relative_intensity": null, "raman_active": true, "kinetic_energy": "H 95%", "motion": "stretches O–H"}, {"frequency_cm-1": 3511, "symmetry": "Ag", "relative_intensity": null, "raman_active": true, "kinetic_energy": "H 96%", "motion": "stretches O–H symmetrically"}, {"frequency_cm-1": 3524, "symmetry": "Bg", "relative_intensity": null, "raman_active": true, "kinetic_energy": "H 93%", "motion": "stretches O–H antisymmetrically"}, {"frequency_cm-1": 3534, "symmetry": "Au (∥ b)", "relative_intensity": 1, "raman_active": false, "kinetic_energy": "H 93%", "motion": "stretches O–H"}, {"frequency_cm-1": 3535, "symmetry": "Bu (⊥ b)", "relative_intensity": 45, "raman_active": false, "kinetic_energy": "H 93%", "motion": "stretches O–H"}, {"frequency_cm-1": 3563, "symmetry": "Ag", "relative_intensity": null, "raman_active": true, "kinetic_energy": "H 94%", "motion": "stretches O–H"}, {"frequency_cm-1": 3563, "symmetry": "Au (∥ b)", "relative_intensity": 2, "raman_active": false, "kinetic_energy": "H 94%", "motion": "stretches O–H"}, {"frequency_cm-1": 3564, "symmetry": "Bu (⊥ b)", "relative_intensity": 45, "raman_active": false, "kinetic_energy": "H 94%", "motion": "stretches O–H"}, {"frequency_cm-1": 3565, "symmetry": "Bg", "relative_intensity": null, "raman_active": true, "kinetic_energy": "H 94%", "motion": "stretches O–H"}, {"frequency_cm-1": 3648, "symmetry": "Ag", "relative_intensity": null, "raman_active": true, "kinetic_energy": "H 95%", "motion": "stretches O–H"}, {"frequency_cm-1": 3667, "symmetry": "Bg", "relative_intensity": null, "raman_active": true, "kinetic_energy": "H 94%", "motion": "stretches O–H"}, {"frequency_cm-1": 3667, "symmetry": "Bu (⊥ b)", "relative_intensity": 5, "raman_active": false, "kinetic_energy": "H 94%", "motion": "stretches O–H"}, {"frequency_cm-1": 3683, "symmetry": "Au (∥ b)", "relative_intensity": 0, "raman_active": false, "kinetic_energy": "H 93%", "motion": "stretches O–H antisymmetrically"}]}, "ground_state": {"method": "r²SCAN+rVV10", "program": "dft", "energy_above_hull_meV_per_atom": 0, "magnetic_order": "none"}, "notes_on_the_results": {"notes": ["The Born charges, as means over directions and each element's atoms, are 1.12 for K, −1.00 for O, 0.52 for H and −1.30 for F. A line's dipole needn't follow from the mean Born charges, since their principal values run from 0.24 to 1.07 for H.", "The lowest vibration at Γ, at 36 cm⁻¹, is too near zero to tell whether the crystal would distort."]}, "run_times": {"this_property": ["r²SCAN+rVV10 finite-difference Γ-point phonons with their ground state (56 atoms, 16 k-points): 10 min on 16 vCPUs (Intel Xeon).", "r²SCAN DFPT permittivity and Born charges with their ground state (56 atoms, 16 k-points, further k-points of its own for the field's response): 28 s on 16 vCPUs (Intel Xeon).", "Together these used 2.8 vCPU-hours."]}}